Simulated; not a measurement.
{"formula": "TmMnGe", "space_group": "P-62m", "property": "magnetic moments under pressure", "method": {"name": "r²SCAN, from cells of slightly less and more volume with the shape and atoms relaxed, at 0 K", "program": "our DFT code", "known_error": "In our tests of r²SCAN on three strongly magnetic metals, the net moment's fall with pressure was within 12% of the measured one in two of them, but three times too small in YFe₂, and in 29 crystals whose d ln m/d ln V was 1 or more, another meta-GGA found no magnetic order in half, and typically differed by a factor of two in the rest; none of those tests used our PAW files with 4f in the core."}, "notes": ["r²SCAN can give V, Cr or Mn moments that are too large, or that the real metal lacks, and may then make it far too soft. In one test, on ten metals in which a third or more of the atoms were of those elements and had at least 1 μB, three bulk moduli were 24 to 43% below the measured ones, and the rest within 18%.", "The remaining notes are on the crystal's structure and ground state.", "A real form can lie above another if it is made at high pressure or temperature. DFT can also misrank two forms, as r²SCAN puts rutile above anatase, and hcp Co above bcc.", "Tm is calculated as trivalent, with its 4f electrons held in the core, so their moment and levels are left out. Its PAW file is pslibrary's, regenerated with an added f projector that was set by agreement with VASP.", "r²SCAN can give a metal moments that are too large, or that the real one lacks, and can choose the wrong order.", "r²SCAN's large moments on Mn made several metals' volumes over 5% too large in our tests."], "caution": "The crystal's structure or ground state is in some doubt; see the notes after the results.", "values": {"log_moment_slope_with_log_volume": 0.63, "hydrostatic_bulk_modulus_GPa": 84.9}, "structure": {"cell": {"a": 6.958, "c": 4.096}, "sites": [["Tm", "3f", 0.416, 0, 0], ["Mn", "3g", 0.7626, 0, 0.5], ["Ge", "1a", 0, 0, 0], ["Ge", "2d", "1/3", "2/3", 0.5]], "relaxed_in": "r²SCAN", "starting_structure": "a measured one from the Crystallography Open Database"}, "ground_state": {"method": "r²SCAN", "program": "our DFT code", "energy_above_hull_meV_per_atom": 13, "magnetic_order_without_4f_moments": "antiferromagnetic"}, "notes_on_the_results": {"notes": ["With 2% less and more volume (steps of 0.02 in ln V), and the shape and atoms relaxed, in the same magnetic order, the pressure changes by +1.76 and −1.64 GPa, which is a bulk modulus of 84.9 GPa. Each 1% of volume changes a by 0.38% and c by 0.24%.", "The integral of the spin density's size, which is 1.46 μB per atom, changes by −1.30% when squeezed and by +1.22% when stretched, so d ln m/d ln V is 0.63.", "The remaining notes are on the crystal's structure and ground state.", "The crystal lies 13 meV per atom above another structure of this formula, a measured one (COD 1533959) in space group Pnma.", "In its magnetic order, a distortion strains the crystal by up to 1.4% and shifts atoms by up to 0.04 Å, which is averaged out in the structure that is given."]}, "run_times": {"this_property": ["Our DFT code, r²SCAN relaxation in a fixed cell, 9 runs (18 atoms, 240 k-points, spin-polarised): from 2.1 min (3 steps) to 3.6 min (5 steps) on 16 vCPUs (AMD EPYC), summing to 24 min."]}}